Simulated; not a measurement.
{"formula": "Ca2Ni3PtSb4", "space_group": "P-4m2", "property": "electric field gradients and quadrupole couplings", "method": {"name": "r²SCAN", "program": "our DFT code", "known_error": "These runs use's own PAW data, which differ from the ground state's."}, "notes": ["The gradients are for atoms at rest. Vzz is the tensor's principal value of largest size. A coupling is the size of eQVzz/h, for the isotope's tabulated quadrupole moment Q (Stone, IAEA, INDC(NDS)-0833, 2021). A site's number counts its element's sites in the structure's order.", "Spin–orbit coupling is left out, which can move the gradients at and beside Pt and Sb. In our tests it moved some heavy elements' by next to nothing, and Bi's in Bi₂Se₃ by over half.", "We haven't compared a gradient at Pt with measurement, so the known error doesn't cover it."], "caution": "Some of these results are doubtful; see the notes after them.", "values": {"sites": {"Ca": {"Vzz_1e21_V_per_m2": 0.28, "asymmetry": 0.83, "isotope": "43Ca", "quadrupole_coupling_size_MHz": 0.273, "highest_NQR_line_MHz": 0.054}, "Ni1": {"Vzz_1e21_V_per_m2": 0.06, "asymmetry": 0.0, "isotope": "61Ni", "quadrupole_coupling_size_MHz": 0.226, "highest_NQR_line_MHz": 0.113}, "Ni2": {"Vzz_1e21_V_per_m2": -1.43, "asymmetry": 0.11, "isotope": "61Ni", "quadrupole_coupling_size_MHz": 5.6, "highest_NQR_line_MHz": 2.81}, "Pt": {"Vzz_1e21_V_per_m2": -1.9, "asymmetry": 0.0, "Vzz_axis": "along c"}, "Sb1": {"Vzz_1e21_V_per_m2": -18.2, "asymmetry": 0.0, "isotope": "121Sb", "quadrupole_coupling_size_MHz": 239, "highest_NQR_line_MHz": 71.7}, "Sb2": {"Vzz_1e21_V_per_m2": -18.7, "asymmetry": 0.0, "isotope": "121Sb", "quadrupole_coupling_size_MHz": 245, "highest_NQR_line_MHz": 73.5}, "Sb3": {"Vzz_1e21_V_per_m2": 4.78, "asymmetry": 0.43, "isotope": "121Sb", "quadrupole_coupling_size_MHz": 62.8, "highest_NQR_line_MHz": 18.2}}}, "structure": {"cell": {"a": 4.465, "c": 10.216}, "sites": [["Ca", "2g", 0, 0.5, 0.241], ["Ni", "1a", 0, 0, 0], ["Ni", "2g", 0, 0.5, 0.6209], ["Pt", "1b", 0.5, 0.5, 0], ["Sb", "1c", 0.5, 0.5, 0.5], ["Sb", "1d", 0, 0, 0.5], ["Sb", "2g", 0, 0.5, 0.8629]], "relaxed_in": "r²SCAN", "starting_structure": "a calculated one from the Alexandria database"}, "ground_state": {"method": "r²SCAN", "program": "our DFT code", "energy_above_hull_meV_per_atom": 58, "magnetic_order": "none"}, "notes_on_the_results": {"notes": ["By Löwdin's projections in our DFT code, Pt's d orbitals hold 9.15 electrons, and dxy + dx²−y² − (dxz + dyz)/2 − dz² is 0.00, with z along the axis of Vzz. These counts move charge from anions to cations, so they compare only between sites with like neighbours, and to about 0.03 electron. A positive imbalance makes Vzz more positive, but uneven p orbitals, which aren't counted, often outweigh it.", "The gradient at Pt is what is left of large parts that cancel.", "The gradient at Ni1 and Ni2 is less sure than the known error says. In our repeats of gradients over 0.3 × 10²¹ V/m² that passed our other checks, our DFT code's and VASP's sizes differed by over a quarter at 17 of 48 sites of Ni, against 4% of the sites of most other elements.", "At Ca, Ni1, Ni2, Sb1, Sb2 and Sb3, a coarser mesh of k-points may change the gradient by up to a quarter, or by 0.04 × 10²¹ V/m² where it is small.", "Where the asymmetry is near 1, Vzz's sign and axis say little."]}, "run_times": {"this_property": ["Our DFT code, r²SCAN single point with electric field gradients (10 atoms, 1,960 k-points): 3.6 min on 4 vCPUs (Intel Xeon).", "Our DFT code, r²SCAN single point with electric field gradients on a coarser k-mesh as a check (10 atoms, 968 k-points): 2.3 min on 4 vCPUs (Intel Xeon).", "Our DFT code, r²SCAN single point (10 atoms, 432 k-points): 56 s on 4 vCPUs (AMD EPYC).", "Together these used 27 vCPU-minutes."]}}